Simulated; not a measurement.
{"formula": "LaCu2O4", "space_group": "I4_1/a", "property": "surface energy and band edges", "of": {"face": "(2 1 1)", "terminations": ["O, with LaO at 0.38 Å beneath it as cut", "Cu, with O at 0.56 Å beneath it as cut"]}, "method": {"name": "r²SCAN on a slab, with HSE06 for the band edges that are marked so", "program": "dft", "known_error": "Magnets with a gap are untested, and on ten faces of other crystals ionisation energies were on average 0.8 eV too low in r²SCAN and 0.4 eV off in HSE06, and up to 1.7 and 1.1 too low."}, "notes": ["The slab was started in the crystal's magnetic order, and no other was tried at the face.", "The band edges given are the crystal's own.", "The surface stress is rough: in our test on one face of a metal, it went from 0.8 to 1.9 N/m with the mesh and the thickness.", "The moments are sizes, for each element's outermost atoms, however deep those lie. Each is within a sphere whose radius is about 0.4 of its atom's shortest bond, so a change in that bond at the face changes the value by that alone.", "The cut breaks 8.9 La–O (2.50 to 2.52 Å) and 5.9 Cu–O (1.85 to 1.86 Å) bonds per nm², for the two new faces together.", "The slab's two sides differ, so its energy and stress are their means, and any pair of numbers is in the order of the terminations.", "The slab's atoms weren't shaken in DFT, so any distortion that orders the orbitals at the face may have been missed. In our tests with a U on six faces whose ions have a choice of orbitals, shaking lowered two surface energies, by 12 and 23%.", "The slab is bare and stoichiometric. A learned potential (PET-OMat) chose its cut and starting positions, from which r²SCAN relaxed it, with its middle held. A reconstruction may have been missed.", "The remaining notes are on the crystal's structure and ground state.", "r²SCAN can choose the wrong magnetic order, or give one to a crystal that really has none."], "caution": "Some of these results are doubtful; see the notes after them.", "structure": {"origin_choice": 2, "cell": {"a": 5.879, "c": 9.746}, "sites": [["La", "4a", 0, 0.25, 0.125], ["Cu", "8d", 0, 0, 0.5], ["O", "16f", 0.143, 0.0248, 0.3261]], "relaxed_in": "r²SCAN", "starting_structure": "a calculated one from the Alexandria database", "slab": {"atoms": 98, "thickness_A": 17.5, "surface_cell": {"a": 6.44, "b": 10.6, "gamma": 100.1}}}, "values": {"mean_surface_energy_J_per_m2": 1.09, "ionisation_energy_eV": [4.82, 4.76], "electron_affinity_eV": [4.42, 4.36], "ionisation_energy_hse06_eV": [6.15, 5.16], "electron_affinity_hse06_eV": [4.34, 3.35], "work_function_eV": [4.59, 4.53], "mean_tensile_surface_stress_averaged_over_directions_N_per_m": 2.1, "outer_atoms_move_out_from_slab_middle_A": [{"O": -0.28}, {"Cu": -0.55}], "moment_within_spheres_of_topmost_atoms_μB": [{"Cu": {"least": 0, "greatest": 0.53}}, {"Cu": 0.01}], "their_moment_within_spheres_in_the_crystal_μB": [{"Cu": {"least": 0.01, "greatest": 0.56}}, {"Cu": 0.01}]}, "ground_state": {"method": "r²SCAN", "program": "dft", "energy_above_hull_meV_per_atom": 0, "magnetic_order": "antiferromagnetic"}, "notes_on_the_results": {"notes": ["The slab has next to no gap. That may be because its faces have states of their own or charge passes between them, but also because its d or f electrons have filled other orbitals than in the crystal, so all its values are doubtful.", "HSE06 was run on a mesh that is coarse for a slab with no gap, so its band edges are less sure.", "HSE06 changes the step in potential across the face by 0.7 eV, far more than usual, so its band edges are less sure.", "The remaining notes are on the crystal's structure and ground state.", "In its magnetic order, a distortion strains the crystal by up to 1.5% and shifts atoms by up to 0.05 Å, which is averaged out in the structure that is given.", "Without a U, the gap in r²SCAN of a compound with moments on an open d shell can be several times too narrow."]}, "run_times": {"this_property": ["The learned potential PET-OMat, first guess at the structure, which DFT may not use (14 atoms): 9 s on 4 vCPUs (AMD EPYC).", "The learned potential PET-OMat, screening and relaxations of candidate slabs, 3 runs (at most 96 atoms): from 1.9 min (1 face) to 7.5 min (12 faces) on 16 vCPUs (AMD EPYC), summing to 12 min.", "r²SCAN single point, 20 runs (spin-polarised): from 17 s (14 atoms, 175 k-points) to 15 min (98 atoms, 54 k-points, cell with vacuum) on 16 vCPUs (AMD EPYC), summing to 81 min.", "r²SCAN single point, 2 runs (54 k-points, spin-polarised, cell with vacuum): 12 min (98 atoms) and 15 min (112 atoms) on 32 vCPUs (AMD EPYC).", "r²SCAN relaxation in a fixed cell, 7 runs (spin-polarised, cell with vacuum): from 2.6 min (84 atoms, 8 k-points, 6 steps) to 9.9 min (98 atoms, 24 k-points, 6 steps) on 16 vCPUs (AMD EPYC), summing to 45 min.", "r²SCAN single point with band energies, 4 runs (spin-polarised): from 15 s (14 atoms, 5×5×5 k-mesh, bands at 1 k-point) to 18 min (98 atoms, 54 k-points, bands at 17 k-points, cell with vacuum) on 16 vCPUs (AMD EPYC), summing to 41 min.", "r²SCAN single point with band energies (14 atoms, 48 k-points, bands at 1 k-point, spin-polarised): 12 s on 4 vCPUs (AMD EPYC).", "HSE06 single point with band energies (14 atoms, 48 k-points, bands at 1 k-point, spin-polarised): 46 s on 16 vCPUs (AMD EPYC).", "HSE06 single point (70 atoms, 8 k-points, spin-polarised, cell with vacuum): 4.6 h on 32 vCPUs (AMD EPYC).", "HSE06 single point, unfinished, 2 runs (84 atoms, 6 k-points, spin-polarised, cell with vacuum): 5.0 h each on 32 vCPUs (AMD EPYC).", "Together these used 531 vCPU-hours.", "These runs were for 4 cuts of its faces together."]}}